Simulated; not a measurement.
{"material": "amorphous SiO₂/largely crystalline HfO₂ with an oxide layer of 50% Sn and 50% Zr", "family": "dipole layers between amorphous silica and largely crystalline hafnia", "design": {"dopant": "Zr", "codopant": "Sn", "share": 50}, "added_cations_1e14_per_cm2": {"Sn": 3.63, "Zr": 3.63}, "method": "Learned potentials made this structure. NEP89 quenched the two films, and PET-MAD relaxed them, and then, with every mass set to 25 u, melted the middle of the stack at 5000 K, held it at 3200 K for 4.5 ps, cooled it to 1400 K in 9 ps and then to 100 K, and relaxed it. r²SCAN at 500 eV (PAW, Γ point, dipole correction) then relaxed it for up to 12 steps, towards 0.12 eV/Å. Atoms tagged 0 stayed where the potentials put them, and those tagged 2 moved as one body. The undoped stacks' and crystalline oxides' values were calculated beforehand in the DFT code, with the same PAW files. A threshold shift is the vacuum step of a blank, which is the same stack with a layer of HfO₂, less this stack's.", "check_against_measurements": "This method missed its check: for six elements, differences between mean shifts were 0.32 V off, where 0.25 was allowed and predicting no change gives 0.44. That supports a large change's direction, and not its size. The other quantities are unchecked. No measured shift was compared for Sn. No measured shift was compared for Zr.", "limits": "There is no silicon channel, gate metal or fixed charge, and the layer was put at the interface by hand. The potentials have no explicit long-range electrostatics. PET-MAD's energies favour large dipoles more than r²SCAN's do, so it probably exaggerates differences between layers. The slab's free faces can set its gap. The melt's height is fixed by an assumed volume for each oxide, which the added thickness mostly repeats.", "note": "This is one small glass. Its step scatters from glass to glass by 0.6 to 1.2 V, depending on the layer, so only the mean of many is a prediction. A state's shares are as the DFT code divides it among the atoms, and another division would give other shares.", "zero_of_the_shifts": "The blank only adds HfO₂ to HfO₂, which should shift nothing, yet its vacuum step lies 0.26 ± 0.05 V from that of the stack with no layer, for an unknown cause. So the zero of these shifts is unsure by about that much, and those from the blank were mostly more negative than the measured ones. This layer's mean shift is negative from the blank and positive from the stack with no layer, so the calculation doesn't show which way it moves a threshold.", "threshold_shift_of_all_cells_V": {"mean": -0.092, "standard_error": 0.066, "cells": 121, "mean_from_the_stack_with_no_layer": 0.193}, "r2SCAN": {"vacuum_step_hafnia_less_silica_eV": -0.363, "slab_gap_eV": 1.233, "highest_filled_state_shares": {"O": 0.94, "Si": 0.0, "Hf": 0.06, "Zr": 0.0, "Sn": 0.0}, "lowest_empty_state_shares": {"O": 0.54, "Si": 0.03, "Hf": 0.0, "Zr": 0.02, "Sn": 0.4}, "threshold_shift_V": -1.196, "largest_force_left_eV_per_angstrom": 0.115, "dopants": {"Sn": {"effective_coordination_number": 4.17, "oxygen_bond_angstrom": 1.973, "share_of_its_oxygens_on_Si": 0.31, "share_of_its_oxygens_on_Hf": 0.5}, "Zr": {"effective_coordination_number": 4.93, "oxygen_bond_angstrom": 2.047, "share_of_its_oxygens_on_Si": 0.21, "share_of_its_oxygens_on_Hf": 0.58}}, "Si_O_Si_bridges": 43, "oxygens_on_one_Si": 10, "O_O_bonds": 0}, "structure_from_the_learned_potentials": {"cell_angstrom": [10.5, 10.5, 29.0], "elements": "O O Si O O O O Si Si O O Si O O O Si O O Si Si Si O O Si O O O Si O O Si Si O O O O O Si Si O O O Si Si O O Si O O Si O O O O O O O O O Si O Si Si O O O O Si Si O O Si O Hf O Hf O Hf Hf O O Hf Hf O O O O Hf O O O O O O O Hf O Hf O Hf O Hf O O Hf O O Hf O O O Hf O Hf O O O O O Hf O O O Hf O O O O Hf Hf O Hf Hf Hf O O O Hf O O O O O Hf Zr O Sn O O Zr O Zr O Sn Sn O O Sn O O O O Zr O O O O O", "tags": "011101000101001110010010000011001100010010101110111010100001101011110111112211121121222211222112111112122111222222221111121112121221121222211222111111111111111111111111", "positions_angstrom": [[2.293, 9.936, 7.02], [7.863, 0.517, 9.818], [3.926, 6.156, 11.476], [2.94, 5.025, 10.794], [10.026, 10.475, 7.226], [8.756, 6.246, 10.918], [7.614, 9.796, 5.917], [3.198, 8.731, 6.426], [0.568, 2.601, 8.494], [5.54, 2.857, 11.701], [9.346, 1.275, 5.129], [4.466, 1.869, 10.997], [1.461, 1.271, 8.501], [9.196, 4.045, 5.26], [7.509, 4.45, 12.544], [6.094, 6.431, 9.589], [6.971, 7.715, 10.115], [6.15, 9.936, 8.072], [1.002, 10.329, 7.92], [8.919, 3.641, 12.399], [3.392, 6.002, 7.302], [3.493, 7.612, 7.579], [10.112, 4.236, 11.436], [0.441, 7.893, 5.626], [5.853, 1.203, 6.111], [0.282, 7.858, 7.268], [1.754, 5.787, 7.369], [6.083, 5.442, 6.568], [4.621, 6.838, 10.163], [5.227, 0.535, 10.44], [0.398, 6.431, 8.078], [9.341, 2.633, 6.05], [6.427, 4.945, 10.203], [3.698, 2.659, 9.826], [2.081, 8.043, 5.354], [0.166, 2.857, 6.952], [4.703, 9.292, 5.944], [3.004, 4.073, 9.495], [6.062, 10.117, 6.456], [10.09, 9.16, 5.045], [5.064, 5.356, 12.35], [6.029, 2.026, 8.572], [1.714, 6.626, 16.598], [9.2, 10.286, 5.82], [0.806, 9.432, 9.301], [1.46, 3.769, 9.114], [0.17, 9.533, 10.772], [9.614, 5.577, 7.482], [10.312, 0.638, 11.086], [6.152, 4.369, 11.692], [9.689, 2.412, 9.315], [6.267, 6.156, 8.011], [3.175, 7.083, 12.509], [4.55, 5.86, 6.101], [1.298, 9.362, 11.96], [10.116, 6.56, 5.114], [7.469, 5.895, 5.795], [5.995, 3.833, 6.572], [8.076, 2.392, 7.029], [6.33, 0.566, 9.24], [3.352, 1.469, 12.123], [9.087, 5.544, 5.906], [9.015, 1.478, 10.423], [3.85, 4.76, 8.272], [0.409, 6.571, 12.339], [1.106, 4.507, 18.663], [7.56, 7.749, 12.773], [10.288, 5.818, 11.079], [6.465, 2.39, 7.054], [8.425, 2.276, 11.658], [0.482, 6.346, 9.676], [8.112, 7.667, 11.274], [6.515, 4.62, 20.279], [8.201, 0.773, 19.83], [4.71, 0.53, 21.946], [8.202, 1.792, 23.525], [2.912, 10.042, 20.229], [1.358, 6.131, 19.856], [9.908, 3.362, 18.811], [6.448, 2.943, 23.954], [2.848, 7.29, 15.527], [9.913, 8.554, 18.505], [9.948, 4.377, 22.422], [8.044, 5.37, 15.278], [4.709, 5.779, 21.94], [9.955, 0.501, 23.899], [1.199, 0.535, 21.941], [4.704, 7.039, 23.522], [6.712, 2.801, 16.44], [0.669, 6.127, 15.495], [9.958, 8.192, 23.952], [8.205, 8.508, 22.138], [4.707, 8.506, 22.133], [2.401, 2.95, 16.412], [9.964, 1.874, 20.248], [4.703, 1.792, 23.525], [8.167, 9.913, 18.194], [6.5, 3.363, 18.581], [2.232, 4.399, 13.572], [4.644, 6.079, 19.817], [6.468, 9.845, 20.264], [1.2, 1.792, 23.524], [2.985, 7.174, 20.006], [1.199, 3.259, 22.132], [1.201, 7.042, 23.518], [10.093, 9.844, 20.083], [4.948, 7.278, 18.061], [2.955, 3.575, 18.389], [6.459, 0.501, 23.896], [4.702, 3.253, 22.13], [2.952, 5.75, 23.884], [9.955, 9.629, 22.425], [8.198, 5.785, 21.941], [2.951, 4.372, 22.42], [8.2, 3.258, 22.134], [1.194, 5.783, 21.938], [3.049, 4.657, 20.258], [2.972, 2.046, 19.877], [8.181, 4.617, 18.287], [8.47, 3.518, 15.627], [9.27, 1.38, 15.414], [2.952, 8.19, 23.95], [4.839, 4.628, 18.307], [8.615, 10.191, 16.159], [6.74, 10.338, 15.735], [6.453, 5.75, 23.898], [9.754, 4.646, 20.369], [6.452, 8.191, 23.955], [4.616, 0.746, 19.747], [6.458, 9.625, 22.428], [8.21, 0.534, 21.943], [1.301, 0.803, 19.923], [8.186, 6.004, 19.813], [6.451, 4.376, 22.424], [8.206, 7.46, 18.258], [9.95, 2.943, 23.952], [2.952, 0.5, 23.892], [8.204, 7.039, 23.526], [2.951, 2.941, 23.95], [6.431, 7.173, 20.099], [10.047, 7.149, 19.972], [1.204, 8.509, 22.128], [9.949, 5.751, 23.894], [2.955, 9.625, 22.425], [3.399, 3.231, 14.73], [1.047, 1.934, 18.261], [1.705, 0.624, 12.658], [2.801, 5.617, 17.318], [1.514, 1.412, 14.359], [1.77, 6.251, 13.748], [4.584, 4.657, 15.299], [0.628, 1.636, 16.282], [9.293, 8.766, 10.986], [4.555, 6.336, 16.331], [5.469, 1.109, 16.459], [5.981, 7.482, 15.58], [0.07, 10.216, 17.11], [7.663, 7.154, 14.665], [4.665, 2.154, 18.047], [4.366, 1.488, 14.909], [6.39, 1.871, 19.985], [5.16, 10.207, 18.028], [6.432, 8.576, 18.599], [8.285, 2.1, 18.357], [10.123, 3.387, 16.698], [8.963, 8.454, 15.348], [1.014, 7.426, 17.844], [9.43, 3.403, 13.866]]}, "structure_after_r2SCAN": {"cell_angstrom": [10.5, 10.5, 29.0], "elements": "O O Si O O O O Si Si O O Si O O O Si O O Si Si Si O O Si O O O Si O O Si Si O O O O O Si Si O O O Si Si O O Si O O Si O O O O O O O O O Si O Si Si O O O O Si Si O O Si O Hf O Hf O Hf Hf O O Hf Hf O O O O Hf O O O O O O O Hf O Hf O Hf O Hf O O Hf O O Hf O O O Hf O Hf O O O O O Hf O O O Hf O O O O Hf Hf O Hf Hf Hf O O O Hf O O O O O Hf Zr O Sn O O Zr O Zr O Sn Sn O O Sn O O O O Zr O O O O O", "tags": "011101000101001110010010000011001100010010101110111010100001101011110111112211121121222211222112111112122111222222221111121112121221121222211222111111111111111111111111", "positions_angstrom": [[2.293, 9.936, 7.02], [7.876, 0.52, 9.806], [3.979, 6.149, 11.494], [2.974, 5.047, 10.787], [10.026, 10.475, 7.226], [8.828, 6.24, 10.918], [7.614, 9.796, 5.917], [3.198, 8.731, 6.426], [0.568, 2.601, 8.494], [5.629, 2.851, 11.663], [9.346, 1.275, 5.129], [4.521, 1.877, 11.003], [1.461, 1.271, 8.501], [9.196, 4.045, 5.26], [7.58, 4.445, 12.555], [6.146, 6.434, 9.59], [7.071, 7.712, 10.02], [6.15, 9.936, 8.072], [1.002, 10.329, 7.92], [8.984, 3.626, 12.394], [3.392, 6.002, 7.302], [3.493, 7.612, 7.579], [10.162, 4.216, 11.408], [0.441, 7.893, 5.626], [5.853, 1.203, 6.111], [0.282, 7.858, 7.268], [1.754, 5.787, 7.369], [6.083, 5.442, 6.568], [4.694, 6.849, 10.199], [5.246, 0.528, 10.435], [0.398, 6.431, 8.078], [9.341, 2.633, 6.05], [6.503, 4.958, 10.207], [3.717, 2.667, 9.854], [2.081, 8.043, 5.354], [0.166, 2.857, 6.952], [4.703, 9.292, 5.944], [3.016, 4.072, 9.507], [6.062, 10.117, 6.456], [10.09, 9.16, 5.045], [5.11, 5.322, 12.348], [6.029, 2.026, 8.572], [1.923, 6.692, 16.643], [9.2, 10.286, 5.82], [0.843, 9.428, 9.293], [1.476, 3.76, 9.115], [0.221, 9.56, 10.769], [9.614, 5.577, 7.482], [10.338, 0.65, 11.057], [6.225, 4.366, 11.692], [9.684, 2.42, 9.304], [6.267, 6.156, 8.011], [3.232, 7.074, 12.533], [4.55, 5.86, 6.101], [1.362, 9.408, 11.951], [10.116, 6.56, 5.114], [7.469, 5.895, 5.795], [5.995, 3.833, 6.572], [8.076, 2.392, 7.029], [6.343, 0.565, 9.24], [3.435, 1.467, 12.146], [9.087, 5.544, 5.906], [9.033, 1.475, 10.419], [3.85, 4.76, 8.272], [0.486, 6.515, 12.367], [1.43, 4.518, 18.73], [7.541, 7.733, 12.676], [10.355, 5.802, 11.089], [6.465, 2.39, 7.054], [8.456, 2.27, 11.662], [0.524, 6.344, 9.672], [8.174, 7.667, 11.215], [6.817, 4.783, 20.326], [8.494, 0.919, 19.902], [5.011, 0.699, 22.007], [8.503, 1.961, 23.586], [3.209, 10.223, 20.314], [1.628, 6.216, 19.896], [10.186, 3.477, 18.858], [6.749, 3.112, 24.015], [3.019, 7.341, 15.551], [10.187, 8.693, 18.564], [10.249, 4.546, 22.484], [8.274, 5.443, 15.237], [5.01, 5.948, 22.002], [10.256, 0.67, 23.96], [1.499, 0.704, 22.003], [5.005, 7.208, 23.583], [6.988, 2.895, 16.495], [0.87, 6.11, 15.584], [10.258, 8.361, 24.013], [8.506, 8.677, 22.2], [5.008, 8.675, 22.195], [2.637, 2.934, 16.535], [10.232, 2.065, 20.37], [5.004, 1.961, 23.586], [8.446, 10.053, 18.233], [6.812, 3.512, 18.661], [2.387, 4.382, 13.632], [4.932, 6.262, 19.872], [6.777, 10.009, 20.325], [1.5, 1.961, 23.585], [3.244, 7.307, 20.005], [1.5, 3.428, 22.194], [1.502, 7.212, 23.58], [10.384, 10.019, 20.112], [5.27, 7.427, 18.043], [3.332, 3.755, 18.403], [6.759, 0.67, 23.958], [5.003, 3.422, 22.191], [3.252, 5.919, 23.946], [10.256, 9.798, 22.487], [8.498, 5.954, 22.003], [3.251, 4.542, 22.481], [8.5, 3.427, 22.196], [1.494, 5.952, 22.0], [3.379, 4.809, 20.298], [3.207, 2.208, 19.83], [8.484, 4.76, 18.33], [8.715, 3.588, 15.654], [9.426, 1.416, 15.486], [3.253, 8.359, 24.012], [5.161, 4.821, 18.331], [8.826, 10.17, 16.13], [6.91, 10.329, 15.891], [6.754, 5.919, 23.959], [10.076, 4.816, 20.401], [6.753, 8.36, 24.017], [4.889, 0.922, 19.829], [6.758, 9.794, 22.489], [8.511, 0.703, 22.005], [1.576, 0.969, 20.014], [8.486, 6.156, 19.862], [6.752, 4.546, 22.486], [8.49, 7.6, 18.289], [10.25, 3.112, 24.013], [3.253, 0.669, 23.954], [8.504, 7.208, 23.587], [3.252, 3.11, 24.011], [6.719, 7.344, 20.14], [10.337, 7.299, 20.036], [1.505, 8.678, 22.189], [10.249, 5.92, 23.956], [3.256, 9.794, 22.486], [3.589, 3.264, 14.833], [1.077, 1.831, 18.288], [1.804, 0.631, 12.708], [3.047, 5.732, 17.39], [1.737, 1.375, 14.43], [1.862, 6.214, 13.791], [4.729, 4.702, 15.418], [0.802, 1.646, 16.34], [9.363, 8.762, 10.98], [4.755, 6.444, 16.368], [5.74, 1.23, 16.54], [6.054, 7.496, 15.361], [0.27, 10.126, 16.992], [7.776, 7.181, 14.562], [4.986, 2.326, 18.109], [4.67, 1.596, 14.962], [6.668, 2.036, 20.066], [5.392, 10.362, 18.137], [6.718, 8.755, 18.663], [8.548, 2.244, 18.441], [10.369, 3.449, 16.709], [9.084, 8.53, 15.09], [1.238, 7.477, 17.89], [9.555, 3.377, 13.839]]}, "run_times": ["melt and quench of 2 cells with the learned potential PET-MAD, 64 runs (168 atoms): 2,034 to 7,077 s each on 4 vCPUs (AMD EPYC, Intel Xeon).", "r²SCAN relaxation, 127 runs (168 atoms): 129 to 1,223 s each on 16 vCPUs (AMD EPYC, Intel Xeon).", "HSE06 single point, 4 runs (168 atoms): 592 to 696 s each on 16 vCPUs (AMD EPYC, Intel Xeon)."]}